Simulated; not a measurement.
{"formula": "Ga(SO4)F", "space_group": "C2/c", "property": "Seebeck coefficient against doping and temperature", "of": {"carriers": "electrons"}, "method": {"name": "Boltzmann equation at a constant relaxation time, on HSE06's bands with spin–orbit coupling, as our own script fitted them to its levels and r²SCAN's", "program": "The DFT code and BoltzTraP2 26.3.1", "known_error": "In our only tests with gaps over 1 eV in r²SCAN, on three oxides and TiCoSb, whose gaps reach 2.2 eV, it fell short of all 14 measured coefficients, typically by a third."}, "notes": ["BoltzTraP2 interpolated the bands from 166 k-points that symmetry leaves distinct, and misses further points near the edges by about 1 meV.", "Each mass is that of one parabolic band with as many electrons and the same conductivity or Seebeck coefficient.", "The values without an axis are for grains of all orientations side by side. In so low a symmetry the axes are the conductivity's principal ones, which are found anew at each doping and temperature.", "While one sign of carrier conducts, the coefficient depends on how the relaxation time changes with energy, and not on its length. The second set of values has scattering in proportion to the density of states, which in doped crystals missed measurements by more, nearly always falling short, and sometimes had the wrong sign.", "The highest power factor is sought among the dopings of 10¹⁷ to 10²¹ per cm³ that give the coefficient the carriers' own sign, and leave the Fermi level within 0.5 eV of the gap.", "Doping only moves the Fermi level in the static crystal's bands, which is crude at 10²¹ per cm³. Phonon drag and polarons are left out, and whether the crystal can be so doped or so heated isn't calculated.", "The remaining notes are on the crystal's structure and ground state.", "The gap in r²SCAN is typically 20 to 30% too narrow, by our tests."], "caution": "Some of these results are doubtful; see the notes after them.", "structure": {"cell": {"a": 7.17, "b": 7.021, "c": 7.179, "beta": 119.77}, "sites": [["Ga", "4c", 0.25, 0.25, 0], ["S", "4e", 0, 0.1336, 0.25], ["O", "8f", 0.0986, 0.261, 0.1606], ["O", "8f", 0.1662, 0.0156, 0.4229], ["F", "4e", 0, 0.6639, 0.25]], "relaxed_in": "r²SCAN", "starting_structure": "a calculated one, made by putting other elements into a structure from the Materials Project or the Crystallography Open Database and relaxing it with the learned potential PET-OMat"}, "values": {"net_doping_per_cm3": [1e+18, 1e+19, 1e+20, 1e+21], "seebeck_coefficient_microvolt_per_K": {"300 K": [-406, -215, -69, null], "600 K": [-496, -300, -126, null], "900 K": [-550, -353, -168, null]}, "seebeck_coefficient_with_scattering_by_density_of_states_microvolt_per_K": {"300 K": [-356, -172, -45, null], "600 K": [-447, -254, -89, null], "900 K": [-499, -303, -125, null]}, "seebeck_coefficient_by_axis_microvolt_per_K": {"best conducting": {"300 K": [-406, -216, -70, null], "600 K": [-497, -302, -127, null], "900 K": [-552, -355, -171, null]}, "second": {"300 K": [-406, -215, -69, null], "600 K": [-496, -300, -126, null], "900 K": [-549, -352, -168, null]}, "third": {"300 K": [-405, -214, -68, null], "600 K": [-494, -298, -123, null], "900 K": [-546, -349, -165, null]}}, "conductivity_over_relaxation_time_1e18_per_ohm_m_s": {"300 K": [0.056, 0.56, 5.4, null], "600 K": [0.055, 0.55, 5.4, null], "900 K": [0.054, 0.54, 5.2, null]}, "conductivity_over_relaxation_time_by_axis_1e18_per_ohm_m_s": {"best conducting": {"300 K": [0.075, 0.75, 7.3, null], "600 K": [0.074, 0.74, 7.2, null], "900 K": [0.072, 0.72, 7.1, null]}, "second": {"300 K": [0.052, 0.51, 5.0, null], "600 K": [0.05, 0.5, 4.9, null], "900 K": [0.049, 0.49, 4.8, null]}, "third": {"300 K": [0.043, 0.43, 4.1, null], "600 K": [0.041, 0.41, 4.0, null], "900 K": [0.04, 0.4, 3.8, null]}}, "fermi_level_above_the_conduction_band_bottom_eV": {"300 K": [-0.06, 0.01, 0.15, null], "600 K": [-0.17, -0.04, 0.13, null], "900 K": [-0.3, -0.12, 0.11, null]}, "conductivity_mass_in_electron_masses": {"300 K": [0.5, 0.5, 0.52, null], "600 K": [0.51, 0.51, 0.53, null], "900 K": [0.52, 0.53, 0.54, null]}, "seebeck_mass_in_electron_masses": {"300 K": [0.51, 0.51, 0.51, null], "600 K": [0.51, 0.51, 0.52, null], "900 K": [0.52, 0.52, 0.52, null]}, "highest_power_factor_over_relaxation_time_1e10_W_per_m_K2_s": {"300 K": 3.0, "600 K": 8.5, "900 K": 15}, "doping_at_that_power_factor_per_cm3": {"300 K": 3e+19, "600 K": 9e+19, "900 K": 2e+20}, "seebeck_coefficient_at_that_power_factor_microvolt_per_K": {"300 K": -129, "600 K": -131, "900 K": -134}, "gap_of_these_bands_eV": 6.25}, "ground_state": {"method": "r²SCAN", "program": "dft", "energy_above_hull_meV_per_atom": 0, "magnetic_order": "none"}, "notes_on_the_results": {"notes": ["The bands are r²SCAN's, corrected by a fit to HSE06's own levels at 43 k-points. Near the edges the fit misses a point that is left out of it by about 1 meV, on average.", "The bands have a gap of 6.25 eV, against a gap of 4.97 eV in r²SCAN with spin–orbit coupling.", "Within 0.3 eV of their bottom, the conduction bands have minima at Γ (one valley).", "A null Seebeck coefficient at one doping is where the Fermi level would lie over 0.5 eV beyond the gap, which wasn't calculated."]}, "run_times": {"this_property": ["r²SCAN+SOC single point with band energies, 5 runs (14 atoms, 72 k-points): from 9 s (bands at 12 k-points) to 26 s (bands at 70 k-points) on 16 vCPUs (Intel Xeon), summing to 78 s.", "Gaussian-process model of a hybrid's correction to the bands, 3 runs: 1 s each on 4 vCPUs (Intel Xeon), summing to 3 s.", "HSE06+SOC single point with band energies, 2 runs (14 atoms, 30 k-points, light settings): 66 s (bands at 18 k-points) and 73 s (bands at 13 k-points) on 16 vCPUs (Intel Xeon).", "BoltzTraP2, band interpolation and Boltzmann transport (14 atoms, 7 bands, 166 irreducible k-points): 6 s on 4 vCPUs (Intel Xeon).", "BoltzTraP2, band interpolation and search for valleys (14 atoms, 7 bands, 166 irreducible k-points): 3 s on 4 vCPUs (Intel Xeon).", "Together these used 59 vCPU-minutes."]}}